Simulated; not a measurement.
{"series": "added H (2 for each (1×1) cell), on bare close-packed faces of the class: metal", "what_changes": "the material, and with it the slab's cell and thickness", "about": "These values are gathered from the members' own records, and the series may have further members that aren't given here. A pair of members is compared in the methods that have both. The methods disagree on it if two put it in opposite orders, each by more than any stated margin, and it's otherwise too close to tell if one is within that margin. Signs are counted likewise. A percentage is null where the mean size is within the margin. Agreement between methods doesn't show that they're right.", "quantities": [{"quantity": "the mean energy of 1/2 H₂(g) → H(surface), in eV", "methods_and_checks": ["r²SCAN+rVV10, on the lowest structures that a search on learned potentials and DFT's relaxations found. A mean or a change counts from the starting surface. RPBE and rev-vdW-DF2 are single points on the r²SCAN+rVV10 structures and lattice, and of those only rev-vdW-DF2 has dispersion. The cell keeps the untreated lattice, so a modified layer can be strained. Energies have no zero-point, thermal or spin–orbit terms, and none is a barrier. Against measurements, r²SCAN+rVV10 overbound atoms on metals by a mean 12% of their bonds (28% for halogens), where RPBE erred by 5%, and its shifts of levels were off by 38%. Both missed our marks."], "members": [{"member": "bare Ag(111), at 27.8 per nm²", "note": "Back bonds broken in the cell: 36. Added atoms that lie beneath a neighbour: 12.", "r²SCAN+rVV10": 0.33, "RPBE": 0.55, "rev-vdW-DF2": 0.41}, {"member": "bare Al(111), at 29.0 per nm²", "note": "Back bonds broken in the cell: 39. Added atoms that lie beneath a neighbour: 12. Atoms other than H, N, O, S and halogens that lie over 1.2 Å from the starting places that they best match: 8 Al (up to 2.6 Å; 4 lifted by over 1.5 Å, and at most 2.0). With so many moved, another matching of the atoms could give far fewer broken and new bonds. New bonds among the surface's own atoms: 4 Al–Al.", "r²SCAN+rVV10": 0.04, "RPBE": 0.2, "rev-vdW-DF2": 0.05}, {"member": "bare Pt(111), at 30.0 per nm²", "note": "Back bonds broken in the cell: 21. Added atoms that lie beneath a neighbour: 9. Atoms other than H, N, O, S and halogens that lie over 1.2 Å from the starting places that they best match: 3 Pt (up to 4.1 Å; 3 lifted by over 1.5 Å, and at most 2.3). New bonds among the surface's own atoms: 3 Pt–Pt. Its own record lists a doubt.", "r²SCAN+rVV10": -0.27, "RPBE": -0.11, "rev-vdW-DF2": -0.18}], "agreement": {"margin": 0.03, "all methods": {"on_each_member's_sign": {"agree": 3, "disagree": 0}, "on_each_pair's_order": {"agree": 3, "disagree": 0}}, "RPBE against r²SCAN+rVV10": {"on_each_member's_sign": {"agree": 3, "disagree": 0}, "on_each_pair's_order": {"agree": 3, "disagree": 0}, "mean_difference": 0.18, "mean_absolute_difference_as_percent_of_the_mean_size": 84.4, "mean_absolute_difference_in_changes_between_members_as_percent_of_their_mean_size": 10.0}, "rev-vdW-DF2 against r²SCAN+rVV10": {"on_each_member's_sign": {"agree": 3, "disagree": 0}, "on_each_pair's_order": {"agree": 3, "disagree": 0}, "mean_difference": 0.06, "mean_absolute_difference_as_percent_of_the_mean_size": 28.1, "mean_absolute_difference_in_changes_between_members_as_percent_of_their_mean_size": 13.3}}}, {"quantity": "the change of the work function, in eV", "methods_and_checks": ["r²SCAN+rVV10, on the lowest structures that a search on learned potentials and DFT's relaxations found. A mean or a change counts from the starting surface. RPBE and rev-vdW-DF2 are single points on the r²SCAN+rVV10 structures and lattice, and of those only rev-vdW-DF2 has dispersion. The cell keeps the untreated lattice, so a modified layer can be strained. Energies have no zero-point, thermal or spin–orbit terms, and none is a barrier. Against measurements, r²SCAN+rVV10 overbound atoms on metals by a mean 12% of their bonds (28% for halogens), where RPBE erred by 5%, and its shifts of levels were off by 38%. Both missed our marks. A rebuilt layer's shift of levels depends on the structure that its search ended in, which all the methods share. In 76 such layers a second search moved it by a mean 22% (0.24 eV) in r²SCAN+rVV10, and by up to 2 eV, with a change of sign. It moved 78 plain overlayers' shifts by a mean 4%, and seven of those by 0.05 to 0.5 eV."], "members": [{"member": "bare Ag(111), at 27.8 per nm²", "r²SCAN+rVV10": 0.53, "RPBE": 0.45, "rev-vdW-DF2": 0.31}, {"member": "bare Al(111), at 29.0 per nm²", "r²SCAN+rVV10": -0.19, "RPBE": -0.1, "rev-vdW-DF2": -0.09}, {"member": "bare Pt(111), at 30.0 per nm²", "note": "Its own record lists a doubt.", "r²SCAN+rVV10": -0.73, "RPBE": -0.62, "rev-vdW-DF2": -0.82}], "agreement": {"margin": 0.03, "all methods": {"on_each_member's_sign": {"agree": 3, "disagree": 0}, "on_each_pair's_order": {"agree": 3, "disagree": 0}}, "RPBE against r²SCAN+rVV10": {"on_each_member's_sign": {"agree": 3, "disagree": 0}, "on_each_pair's_order": {"agree": 3, "disagree": 0}, "mean_difference": 0.04, "mean_absolute_difference_as_percent_of_the_mean_size": 19.3, "mean_absolute_difference_in_changes_between_members_as_percent_of_their_mean_size": 15.1}, "rev-vdW-DF2 against r²SCAN+rVV10": {"on_each_member's_sign": {"agree": 3, "disagree": 0}, "on_each_pair's_order": {"agree": 3, "disagree": 0}, "mean_difference": -0.07, "mean_absolute_difference_as_percent_of_the_mean_size": 28.3, "mean_absolute_difference_in_changes_between_members_as_percent_of_their_mean_size": 25.4}}}]}